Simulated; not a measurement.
{"formula": "Tl2Co(H2P2O7)2·2H2O", "space_group": "P-1", "property": "electronic permittivity and Born charges", "method": {"name": "HSE06 perturbation theory, with the ions held, on the structure from r²SCAN+U (U = 2.3 eV on Co), in its magnetic order", "program": "dft", "known_error": "In our tests of HSE06 on 15 magnetic insulators, beside four in which it gave no value or didn't finish, the electronic permittivity was typically 6% from the measured one, and no crystal's mean error was much over 10%, except in two compounds of Eu, whose values were 20 and 51% too high, but no tested crystal was molecular or hydrogen-bonded."}, "notes": ["The indices and the reflectance, at normal incidence, hold well below the gap and above the vibrations, and the polarisability is by Clausius and Mossotti's relation. A single permittivity is a mean over directions, and the single index and the reflectance follow from the mean electronic permittivity. The principal indices are listed lowest first, and the birefringence is their spread.", "Tensors have x along a and y in the plane of a and b, and a Born tensor is that of the atom at its site's listed position, with a row for each direction of the field. An element's sites are numbered in the structure's order.", "The structure's stability wasn't tested in HSE06.", "The values leave out spin–orbit coupling.", "The remaining notes are on the crystal's structure and ground state.", "In our tests on oxides, the gap in r²SCAN with a U missed measured ones by 0.5 eV on average, and was about as often too wide as too narrow.", "r²SCAN+U can choose the wrong magnetic order, or give one to a crystal that really has none."], "caution": "The crystal's structure or ground state is in some doubt; see the notes after the results.", "values": {"electronic_permittivity": 2.59, "refractive_index": 1.61, "principal_refractive_indices": [1.59, 1.609, 1.626], "birefringence": 0.036, "reflectance_below_the_gap": 0.054, "electronic_polarisability_Å3_per_formula_unit": 30.7, "electronic_permittivity_tensor": [[2.61, -0.01, 0.05], [-0.01, 2.58, 0.02], [0.05, 0.02, 2.57]], "born_charges_e": [{"site": "Tl", "mean": 1.67, "tensor": [[1.72, -0.21, 0.17], [-0.23, 1.71, -0.03], [0.2, -0.05, 1.58]]}, {"site": "Co", "mean": 2.21, "tensor": [[2.18, 0, 0.17], [-0.08, 2.37, 0.18], [0.12, 0.09, 2.08]]}, {"site": "H1", "mean": 0.66, "tensor": [[0.35, -0.04, -0.02], [-0.04, 0.34, 0.18], [-0.11, 0.3, 1.29]]}, {"site": "H2", "mean": 0.62, "tensor": [[0.6, 0.36, 0.12], [0.38, 0.97, 0.18], [0.08, 0.11, 0.29]]}, {"site": "H3", "mean": 0.83, "tensor": [[0.44, -0.09, 0.32], [-0.24, 0.47, -0.6], [0.41, -0.18, 1.58]]}, {"site": "H4", "mean": 0.92, "tensor": [[1.97, 0.69, 0.05], [0.41, 0.48, 0.02], [0.05, 0, 0.32]]}, {"site": "P1", "mean": 3.47, "tensor": [[3.68, -0.2, -0.12], [0.07, 3.46, 0.25], [0.21, -0.18, 3.28]]}, {"site": "P2", "mean": 3.52, "tensor": [[3.49, -0.2, 0.1], [0.01, 3.69, -0.21], [-0.27, 0.1, 3.38]]}, {"site": "O1", "mean": -1.2, "tensor": [[-1.12, -0.13, -0.09], [-0.12, -1.16, 0.01], [0.01, -0.04, -1.31]]}, {"site": "O2", "mean": -1.76, "tensor": [[-3.0, 0.48, -0.02], [0.42, -1.04, -0.03], [-0.05, -0.03, -1.26]]}, {"site": "O3", "mean": -1.69, "tensor": [[-1.49, -0.01, -0.11], [-0.11, -2.08, -0.57], [-0.21, -0.38, -1.5]]}, {"site": "O4", "mean": -1.68, "tensor": [[-2.01, -0.12, -0.52], [-0.07, -1.1, -0.02], [-0.43, 0.02, -1.94]]}, {"site": "O5", "mean": -1.55, "tensor": [[-1.08, -0.32, 0.01], [-0.25, -1.9, 0.68], [-0.08, 0.54, -1.67]]}, {"site": "O6", "mean": -1.72, "tensor": [[-1.26, 0.13, -0.23], [-0.01, -2.25, 0.61], [-0.11, 0.41, -1.64]]}, {"site": "O7", "mean": -1.61, "tensor": [[-1.32, 0, -0.17], [0.02, -1.88, -0.59], [-0.13, -0.66, -1.61]]}, {"site": "O8", "mean": -1.59, "tensor": [[-2.05, -0.31, 0.42], [-0.19, -0.9, 0.02], [0.38, -0.01, -1.83]]}]}, "structure": {"cell": {"a": 6.944, "b": 7.432, "c": 7.662, "alpha": 80.66, "beta": 72.16, "gamma": 84.79}, "sites": [["Tl", "2i", 0.3929, 0.7733, 0.1981], ["Co", "1a", 0, 0, 0], ["H", "2i", 0.1226, 0.1844, 0.6484], ["H", "2i", 0.1103, 0.3205, 0.7906], ["H", "2i", 0.2359, 0.4568, 0.0374], ["H", "2i", 0.4381, 0.234, 0.4196], ["P", "2i", 0.1634, 0.228, 0.2615], ["P", "2i", 0.2511, 0.6929, 0.7448], ["O", "2i", 0.0516, 0.2113, 0.7742], ["O", "2i", 0.0753, 0.738, 0.6444], ["O", "2i", 0.194, 0.1054, 0.1158], ["O", "2i", 0.2475, 0.1573, 0.4193], ["O", "2i", 0.2505, 0.4192, 0.1682], ["O", "2i", 0.226, 0.4991, 0.8429], ["O", "2i", 0.2451, 0.8347, 0.866], ["O", "2i", 0.4395, 0.7063, 0.5701]], "relaxed_in": "r²SCAN+U (U = 2.3 eV on Co)", "starting_structure": "a calculated one from the Materials Project"}, "ground_state": {"method": "r²SCAN+U", "program": "dft", "energy_above_hull_meV_per_atom": 0, "magnetic_order": "ferromagnetic", "kind_of_order_is_decided_in_this_method": false}, "notes_on_the_results": {"notes": ["The remaining notes are on the crystal's structure and ground state.", "The magnetic order is undecided, since the lowest states are too close to rank with confidence."]}, "run_times": {"this_property": ["HSE06 single point (31 atoms, 8 k-points, spin-polarised): 47 s on 16 vCPUs (AMD EPYC).", "HSE06 DFPT permittivity and Born charges with their ground state (31 atoms, 8 k-points, further k-points of its own for the field's response, spin-polarised): 3.8 min on 32 vCPUs (AMD EPYC).", "Together these used 2.2 vCPU-hours."]}}